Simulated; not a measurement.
{"material": "amorphous SiO₂/largely crystalline HfO₂ with an oxide layer of 50% Ac and 50% Ge", "family": "dipole layers between amorphous silica and largely crystalline hafnia", "design": {"dopant": "Ge", "codopant": "Ac", "share": 50}, "added_cations_1e14_per_cm2": {"Ac": 3.63, "Ge": 3.63}, "method": "Learned potentials made this structure. NEP89 quenched the two films, and PET-MAD relaxed them, and then, with every mass set to 25 u, melted the middle of the stack at 5000 K, held it at 3200 K for 4.5 ps, cooled it to 1400 K in 9 ps and then to 100 K, and relaxed it. r²SCAN at 500 eV (PAW, Γ point, dipole correction) then relaxed it for up to 12 steps, towards 0.12 eV/Å. Atoms tagged 0 stayed where the potentials put them, and those tagged 2 moved as one body. The undoped stacks' and crystalline oxides' values were calculated beforehand in the DFT code, with the same PAW files. A threshold shift is the vacuum step of a blank, which is the same stack with a layer of HfO₂, less this stack's.", "check_against_measurements": "This method missed its check: for six elements, differences between mean shifts were 0.32 V off, where 0.25 was allowed and predicting no change gives 0.44. That supports a large change's direction, and not its size. The other quantities are unchecked. No measured shift was compared for Ac. No measured shift was compared for Ge.", "limits": "There is no silicon channel, gate metal or fixed charge, and the layer was put at the interface by hand. The potentials have no explicit long-range electrostatics. PET-MAD's energies favour large dipoles more than r²SCAN's do, so it probably exaggerates differences between layers. The slab's free faces can set its gap. The melt's height is fixed by an assumed volume for each oxide, which the added thickness mostly repeats.", "note": "This is one small glass. Its step scatters from glass to glass by 0.6 to 1.2 V, depending on the layer, so only the mean of many is a prediction. A state's shares are as the DFT code divides it among the atoms, and another division would give other shares.", "zero_of_the_shifts": "The blank only adds HfO₂ to HfO₂, which should shift nothing, yet its vacuum step lies 0.26 ± 0.05 V from that of the stack with no layer, for an unknown cause. So the zero of these shifts is unsure by about that much, and those from the blank were mostly more negative than the measured ones.", "threshold_shift_of_all_cells_V": {"mean": -0.442, "standard_error": 0.082, "cells": 124, "mean_from_the_stack_with_no_layer": -0.177}, "r2SCAN": {"vacuum_step_hafnia_less_silica_eV": -0.724, "slab_gap_eV": 3.349, "highest_filled_state_shares": {"O": 0.8, "Si": 0.01, "Hf": 0.0, "Ac": 0.19, "Ge": 0.0}, "lowest_empty_state_shares": {"O": 0.56, "Si": 0.0, "Hf": 0.18, "Ac": 0.01, "Ge": 0.24}, "threshold_shift_V": -1.105, "largest_force_left_eV_per_angstrom": 0.053, "dopants": {"Ac": {"effective_coordination_number": 5.07, "oxygen_bond_angstrom": 2.487, "share_of_its_oxygens_on_Si": 0.45, "share_of_its_oxygens_on_Hf": 0.59}, "Ge": {"effective_coordination_number": 4.51, "oxygen_bond_angstrom": 1.825, "share_of_its_oxygens_on_Si": 0.19, "share_of_its_oxygens_on_Hf": 0.88}}, "Si_O_Si_bridges": 43, "oxygens_on_one_Si": 9, "O_O_bonds": 0}, "structure_from_the_learned_potentials": {"cell_angstrom": [10.5, 10.5, 29.0], "elements": "O O Si O O Si O O O O Si Si O Si O O Si Si Si O Si O O O Si Si O O O O Si Si O O O O Si O O O O O Si O Si Si O Si O O O O Si O O O O O O O O Si O Si Si Si O O Si O O O O O Hf O O O O O O Hf Hf Hf Hf O Hf Hf O O O O O O O Hf O Hf O O O O O O Hf O Hf Hf O O Hf O Hf O O O O O Hf Hf Hf O O Hf O O O Hf O O O Hf Hf O O Hf O O O O Hf Hf O O Ac O Ge Ac O O O O O O O Ac O O Ge O O Ge Ac O O Ge", "tags": "1001110011011110011100101001010001101000000101000011000101100111111101012112212121111221111122222121122112221122212211111111222211122122121122221111111111111111111111", "positions_angstrom": [[0.186, 6.441, 11.116], [4.109, 6.675, 7.143], [1.584, 4.051, 7.666], [9.69, 8.939, 11.292], [7.687, 5.622, 10.672], [0.952, 4.98, 10.748], [2.352, 7.379, 5.39], [8.678, 5.124, 7.283], [4.504, 1.298, 10.053], [8.793, 3.272, 9.357], [1.629, 8.667, 6.11], [0.509, 8.019, 11.601], [1.647, 9.158, 19.643], [1.276, 9.461, 8.962], [2.979, 3.622, 14.107], [1.655, 8.47, 7.736], [7.398, 9.168, 8.199], [3.63, 5.304, 10.629], [9.243, 10.109, 10.248], [3.719, 3.82, 9.966], [3.836, 0.393, 5.968], [2.869, 3.189, 7.198], [7.964, 4.392, 18.167], [0.127, 3.354, 7.502], [3.524, 2.205, 13.508], [7.943, 5.652, 5.919], [7.91, 9.407, 5.099], [10.253, 9.897, 8.994], [6.96, 10.434, 7.279], [1.657, 8.558, 10.384], [5.672, 6.67, 7.563], [6.789, 10.482, 5.658], [5.194, 10.15, 5.418], [2.082, 0.337, 9.17], [0.44, 4.502, 13.967], [5.534, 3.272, 6.324], [3.414, 8.163, 10.543], [0.074, 8.82, 5.622], [6.182, 8.06, 8.258], [6.534, 6.389, 6.231], [7.602, 4.289, 5.047], [2.514, 9.981, 5.716], [3.943, 3.288, 5.968], [4.033, 9.272, 9.544], [9.007, 8.393, 5.825], [1.957, 4.726, 14.683], [3.984, 0.674, 7.573], [2.973, 6.073, 6.137], [8.116, 2.613, 6.95], [3.692, 1.853, 5.214], [0.015, 3.739, 11.21], [1.403, 4.665, 9.226], [9.042, 3.619, 7.798], [3.614, 4.779, 5.314], [7.008, 1.477, 5.014], [4.719, 9.29, 15.04], [8.846, 6.849, 5.272], [2.334, 5.168, 11.616], [1.015, 8.28, 13.05], [8.65, 8.45, 7.423], [5.913, 5.393, 8.531], [3.712, 0.309, 9.098], [9.407, 1.129, 10.798], [9.249, 2.762, 10.817], [4.75, 2.757, 10.685], [6.345, 5.023, 10.114], [7.827, 0.017, 15.646], [6.189, 3.379, 10.259], [7.038, 2.917, 5.784], [7.779, 9.741, 9.667], [1.665, 5.462, 6.888], [8.25, 3.082, 12.062], [0.438, 6.007, 23.98], [6.722, 6.145, 19.91], [7.305, 4.062, 19.986], [8.078, 7.749, 21.971], [5.358, 0.753, 22.166], [6.81, 7.889, 18.186], [8.122, 2.497, 23.926], [9.964, 2.729, 16.971], [0.432, 2.508, 23.985], [1.663, 2.369, 17.428], [2.958, 7.619, 19.848], [5.87, 0.372, 15.434], [9.524, 0.757, 16.219], [0.431, 9.51, 23.986], [6.83, 4.248, 23.553], [8.148, 7.727, 19.847], [6.485, 2.153, 19.601], [2.42, 1.167, 12.97], [2.623, 6.146, 14.759], [1.987, 6.157, 18.994], [8.078, 4.246, 21.968], [8.122, 9.494, 23.932], [5.357, 4.253, 22.163], [1.58, 7.759, 23.557], [0.107, 0.755, 22.169], [2.624, 0.559, 19.834], [2.828, 7.764, 21.97], [3.795, 2.391, 20.206], [9.612, 7.715, 18.457], [8.078, 0.745, 21.973], [5.357, 7.756, 22.165], [0.169, 9.619, 16.554], [10.473, 9.532, 18.539], [0.105, 7.758, 22.17], [4.242, 2.504, 22.452], [6.828, 7.749, 23.556], [7.026, 3.974, 14.256], [4.039, 6.002, 20.434], [1.578, 0.758, 23.56], [8.127, 5.993, 23.926], [9.493, 2.502, 22.454], [6.185, 2.5, 16.588], [5.681, 2.501, 23.98], [2.873, 9.51, 23.93], [5.618, 0.088, 17.648], [1.297, 3.592, 19.129], [3.092, 4.334, 19.607], [8.021, 0.824, 19.879], [7.075, 4.3, 16.325], [8.914, 2.589, 20.335], [4.143, 9.562, 20.081], [4.963, 2.246, 18.19], [2.829, 4.256, 21.967], [2.878, 6.008, 23.921], [2.876, 2.511, 23.929], [9.495, 6.002, 22.454], [0.929, 0.96, 18.86], [9.199, 2.263, 14.568], [4.451, 7.668, 18.408], [9.491, 9.505, 22.458], [6.827, 0.748, 23.557], [4.201, 1.442, 14.79], [5.685, 6.002, 23.977], [4.245, 6.005, 22.448], [6.8, 9.578, 20.005], [0.107, 4.253, 22.169], [9.208, 5.969, 20.368], [3.275, 1.031, 17.992], [1.583, 4.256, 23.555], [4.241, 9.505, 22.456], [5.68, 9.501, 23.984], [2.828, 0.762, 21.974], [10.301, 5.318, 18.291], [1.159, 1.334, 15.742], [5.6, 9.205, 18.749], [8.536, 5.739, 12.888], [3.812, 8.203, 12.05], [8.979, 4.956, 15.77], [8.919, 0.4, 18.142], [4.533, 2.668, 12.279], [6.62, 1.124, 13.625], [6.96, 6.95, 13.699], [3.393, 6.707, 9.813], [4.766, 7.106, 14.037], [3.404, 3.505, 17.704], [1.312, 4.195, 16.173], [5.746, 6.297, 18.397], [5.136, 5.538, 11.21], [5.355, 4.377, 18.919], [10.137, 3.661, 15.394], [2.204, 10.001, 14.552], [5.853, 5.81, 16.674], [9.314, 9.552, 20.342], [7.65, 2.456, 13.613]]}, "structure_after_r2SCAN": {"cell_angstrom": [10.5, 10.5, 29.0], "elements": "O O Si O O Si O O O O Si Si O Si O O Si Si Si O Si O O O Si Si O O O O Si Si O O O O Si O O O O O Si O Si Si O Si O O O O Si O O O O O O O O Si O Si Si Si O O Si O O O O O Hf O O O O O O Hf Hf Hf Hf O Hf Hf O O O O O O O Hf O Hf O O O O O O Hf O Hf Hf O O Hf O Hf O O O O O Hf Hf Hf O O Hf O O O Hf O O O Hf Hf O O Hf O O O O Hf Hf O O Ac O Ge Ac O O O O O O O Ac O O Ge O O Ge Ac O O Ge", "tags": "1001110011011110011100101001010001101000000101000011000101100111111101012112212121111221111122222121122112221122212211111111222211122122121122221111111111111111111111", "positions_angstrom": [[0.192, 6.339, 10.996], [4.109, 6.675, 7.143], [1.584, 4.051, 7.666], [9.672, 8.842, 11.194], [7.714, 5.606, 10.645], [0.98, 4.893, 10.724], [2.352, 7.379, 5.39], [8.678, 5.124, 7.283], [4.585, 1.252, 9.992], [8.807, 3.23, 9.332], [1.629, 8.667, 6.11], [0.466, 7.901, 11.504], [1.579, 8.788, 19.315], [1.282, 9.453, 8.966], [3.008, 3.405, 14.021], [1.655, 8.47, 7.736], [7.398, 9.168, 8.199], [3.641, 5.248, 10.593], [9.255, 10.061, 10.21], [3.753, 3.776, 9.91], [3.836, 0.393, 5.968], [2.869, 3.189, 7.198], [7.893, 4.061, 17.901], [0.127, 3.354, 7.502], [3.544, 2.02, 13.346], [7.943, 5.652, 5.919], [7.91, 9.407, 5.099], [10.26, 9.89, 8.946], [6.96, 10.434, 7.279], [1.635, 8.505, 10.351], [5.672, 6.67, 7.563], [6.789, 10.482, 5.658], [5.194, 10.15, 5.418], [2.102, 0.315, 9.192], [0.462, 4.192, 13.78], [5.534, 3.272, 6.324], [3.39, 8.113, 10.55], [0.074, 8.82, 5.622], [6.182, 8.06, 8.258], [6.534, 6.389, 6.231], [7.602, 4.289, 5.047], [2.514, 9.981, 5.716], [3.943, 3.288, 5.968], [4.022, 9.224, 9.553], [9.007, 8.393, 5.825], [1.933, 4.472, 14.562], [3.984, 0.674, 7.573], [2.973, 6.073, 6.137], [8.116, 2.613, 6.95], [3.692, 1.853, 5.214], [0.082, 3.619, 11.139], [1.459, 4.633, 9.208], [9.042, 3.619, 7.798], [3.614, 4.779, 5.314], [7.008, 1.477, 5.014], [4.736, 9.004, 14.841], [8.846, 6.849, 5.272], [2.356, 5.084, 11.591], [0.903, 8.078, 12.979], [8.65, 8.45, 7.423], [5.913, 5.393, 8.531], [3.731, 0.265, 9.099], [9.469, 1.06, 10.773], [9.296, 2.686, 10.763], [4.8, 2.717, 10.616], [6.371, 5.011, 10.107], [7.821, -0.333, 15.309], [6.22, 3.366, 10.192], [7.038, 2.917, 5.784], [7.774, 9.745, 9.655], [1.665, 5.462, 6.888], [8.253, 3.006, 11.943], [0.334, 5.639, 23.676], [6.612, 5.807, 19.63], [7.221, 3.725, 19.7], [7.975, 7.381, 21.667], [5.254, 0.385, 21.862], [6.726, 7.532, 17.879], [8.019, 2.129, 23.622], [9.886, 2.379, 16.731], [0.329, 2.14, 23.681], [1.601, 2.007, 17.165], [2.873, 7.247, 19.534], [5.882, 0.071, 15.161], [9.484, 0.425, 15.92], [0.327, 9.142, 23.683], [6.727, 3.88, 23.249], [8.069, 7.374, 19.538], [6.415, 1.809, 19.317], [2.485, 1.007, 12.704], [2.539, 5.914, 14.685], [1.946, 5.786, 18.66], [7.975, 3.878, 21.664], [8.019, 9.126, 23.628], [5.254, 3.885, 21.859], [1.477, 7.391, 23.254], [0.004, 0.387, 21.865], [2.552, 0.187, 19.53], [2.725, 7.396, 21.667], [3.728, 2.018, 19.914], [9.521, 7.379, 18.149], [7.975, 0.377, 21.669], [5.254, 7.388, 21.861], [0.17, 9.331, 16.275], [10.397, 9.182, 18.237], [0.002, 7.39, 21.867], [4.139, 2.136, 22.148], [6.725, 7.381, 23.252], [6.902, 3.701, 14.042], [3.955, 5.647, 20.144], [1.475, 0.39, 23.257], [8.024, 5.625, 23.622], [9.39, 2.134, 22.151], [6.182, 2.144, 16.337], [5.578, 2.133, 23.676], [2.77, 9.142, 23.627], [5.584, -0.244, 17.385], [1.246, 3.225, 18.858], [3.023, 3.972, 19.3], [7.944, 0.476, 19.567], [7.03, 3.961, 16.065], [8.84, 2.221, 20.044], [4.073, 9.191, 19.786], [4.906, 1.883, 17.902], [2.726, 3.888, 21.663], [2.775, 5.64, 23.617], [2.772, 2.143, 23.625], [9.392, 5.634, 22.15], [0.86, 0.608, 18.586], [9.122, 1.97, 14.309], [4.37, 7.308, 18.108], [9.388, 9.137, 22.154], [6.724, 0.38, 23.254], [4.218, 1.18, 14.578], [5.582, 5.634, 23.673], [4.142, 5.637, 22.145], [6.724, 9.212, 19.716], [0.004, 3.885, 21.865], [9.093, 5.605, 20.07], [3.212, 0.656, 17.702], [1.48, 3.888, 23.252], [4.138, 9.137, 22.152], [5.577, 9.133, 23.68], [2.725, 0.394, 21.67], [10.238, 4.961, 17.98], [1.083, 1.106, 15.412], [5.525, 8.848, 18.456], [8.636, 5.59, 12.916], [3.715, 8.137, 12.072], [8.953, 4.59, 15.504], [8.854, 0.052, 17.835], [4.591, 2.614, 12.203], [6.605, 0.85, 13.313], [7.039, 6.708, 13.821], [3.392, 6.664, 9.804], [4.805, 6.736, 13.97], [3.351, 3.129, 17.412], [1.251, 3.886, 16.006], [5.657, 5.942, 18.108], [5.138, 5.497, 11.196], [5.278, 4.022, 18.637], [10.131, 3.283, 15.149], [2.309, 9.74, 14.286], [5.758, 5.441, 16.399], [9.234, 9.199, 20.042], [7.574, 2.226, 13.377]]}, "run_times": ["melt and quench of 2 cells with the learned potential PET-MAD, 64 runs (166 atoms): 2,563 to 6,130 s each on 4 vCPUs (AMD EPYC, Intel Xeon).", "r²SCAN relaxation, 128 runs (166 atoms): 280 to 3,673 s each on 16 vCPUs (AMD EPYC, Intel Xeon).", "HSE06 single point, 4 runs (166 atoms): 729 to 1,142 s each on 16 vCPUs (AMD EPYC)."]}